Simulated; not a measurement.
{"title": "NH₂* + H* → NH₃(g), at two neighbouring top atoms (Ga–NH₂ and Ga–H) on otherwise H-covered GaN(0001), with one Al atom in the nearest like top site that isn't bonded to the site", "sort": "recombinative desorption", "process": "epitaxy on GaN from the vapour, or its doping, pretreatment or contamination", "equation": "NH₂* + H* → NH₃(g)", "surface": "H-covered GaN(0001), with one Al atom in the nearest like top site that isn't bonded to the site: the face that ends in Ga. Three top atoms in four bear H, except at the reacting site. The site is two neighbouring top atoms (Ga and Ga), of which the first bears NH₂ and the second H. In the equation, * marks a group on the surface.", "series": [{"series": "recombinative desorption, as a guest atom changes (reaction: NH₂* + H* → NH₃(g); crystal: GaN; face: (0001); cover of the other sites: H; at two neighbouring top atoms (Ga–NH₂ and Ga–H), with one top atom in four uncovered)", "what_changes": "a guest atom", "here": "with one Al atom in the nearest like top site that isn't bonded to the site"}, {"series": "recombinative desorption, as the reaction changes (crystal: GaN; face: (0001); cover of the other sites: H; site: two neighbouring top atoms; a guest atom: with one Al atom in the nearest like top site that isn't bonded to the site)", "what_changes": "the reaction", "here": "NH₂* + H* → NH₃(g), at two neighbouring top atoms (Ga–NH₂ and Ga–H), with one top atom in four uncovered"}], "method": {"slab": "The slab has 8 atomic layers, and was built at the bulk's r²SCAN+rVV10 lattice constants. Its lowest two layers are held, as is the underside's ending of H on three dangling bonds in four and BF₃ on the fourth. The top's reconstruction and cover were chosen, and weren't tested against others. For this record DFT relaxed all but the 45 held atoms of the slab's 128 (AlGa₄₇B₃N₄₉H₁₉F₉), in a periodic cell of 11.01 by 11.01 Å at 120° (1.05 nm²) that is 25 Å high.", "dft": "Plane-wave PAW DFT in our DFT code, with a cutoff of 570 eV (around which the plane waves fade out), a 2×2 mesh of k-points shifted from Γ by 0.5 and 0.5 of a step, Gaussian smearing of 0.02 eV and a dipole correction. Each gas is one molecule in a box, at the same cutoff. Structures were converged on r²SCAN+rVV10's own forces, to 0.03 eV/Å unless a doubt says otherwise, by our optimiser, in which a learned potential only chooses the next point. Each energy is then a single point with a search for lower electronic states, magnetic ones included. The values in HSE06-D3(BJ), rev-vdW-DF2, RPBE and ωB97M-V are such single points on r²SCAN+rVV10's structures, and not those methods' own minima or saddles. RPBE has no dispersion term, so can put a state that dispersion binds, as it does a large adsorbed molecule, far too high.", "search": "Paths were searched with the potential PET-MAD (PET-MAD-S 1.6, learned from r²SCAN without spin), with D3(BJ) added. From 1 choice of reacting atoms it relaxed 95 poses with the bonds half made, tried to climb from 1 of them to saddles, and drove the bonds from 10 other starts, and found 11 paths, repeats included. One of the lowest paths was then tried in DFT. Each saddle has a negative curvature in DFT, and was followed down on both sides. A lower path, or another reaction altogether, may exist.", "zero_point_terms": "They are harmonic, from the vibrations of 11 atoms at and around the reacting bonds, with all the others held. Each is for r²SCAN+rVV10's own states, and needn't suit a method whose value is between others."}, "known_errors": ["This sort of step missed our check against measurements. Against 6 measured barriers to the desorption of H₂ from Si, Ge and diamond, and of HCl and HBr from Ge, with zero-point terms added and the lowest of our mechanisms for each, r²SCAN+rVV10 was off by 0.33 eV on average (15% of their mean size), and too high in 4. On the same structures the error was 0.34 eV (15%) in HSE06-D3(BJ), 0.43 eV (19%) in rev-vdW-DF2, 0.49 eV (21%) in RPBE. Of 8 differences over 0.3 eV between those cases, r²SCAN+rVV10 had the right sign in 8, and was off by 0.63 eV (39%) on average. Most of the references rest on desorption peaks with an assumed prefactor, and are uncertain by about 15%. The largest misses, on diamond, are each for one mechanism. ", "In 94 random steps of this kind, a second search with two to four times the tries found a path more than 0.1 eV lower, or one with no barrier, in 6, where barriers averaged 1.0 eV. Six slower ones hadn't ended, and neither search can find a mechanism that wasn't among its routes.", "On our structures, mostly of non-metals, VASP's single points repeated 133 of r²SCAN+rVV10's barriers to 0.008 eV on average (1% of their mean size), and 159 reaction energies to 0.012 eV (1%). A finer k-mesh moved such values by under 0.01 eV on average (under 1%), and by 0.17 eV at most.", "Energies are electronic ones, extrapolated to no smearing, with no zero-point, thermal or entropy terms and no spin–orbit coupling. They hold for this slab and coverage, and the slab's size wasn't varied for this case."], "doubts": ["Some of these results are doubtful; see the notes after them."], "reacting_bonds": {"site_and_mechanism": "the two groups join and leave", "bonds_to_form": ["N126–H125"], "bonds_to_break": ["Ga3–H125"], "bonds_free_to_break_or_stay": ["Ga6–N126"]}, "outcome": "One saddle was found on the path. The path's largest rise is from the path's start to the products apart.", "values": [{"quantity": "barrier", "definition": "The energy of the saddle less that of the path's start.", "eV": {"r²SCAN+rVV10": 1.68, "HSE06-D3(BJ)": 1.76, "rev-vdW-DF2": 1.5, "RPBE": 1.46, "ωB97M-V": 1.95}, "agreement": "The slab's 4 methods with dispersion span 0.45 eV, or 27% of r²SCAN+rVV10's value.", "zero_point_term_to_add_eV": {"r²SCAN+rVV10": -0.09}}, {"quantity": "reverse barrier", "definition": "The energy of the saddle less that of the path's end.", "eV": {"r²SCAN+rVV10": 0.48, "HSE06-D3(BJ)": 0.56, "rev-vdW-DF2": 0.52, "RPBE": 0.55, "ωB97M-V": 0.7}, "agreement": "The slab's 4 methods with dispersion span 0.22 eV, or 46% of r²SCAN+rVV10's value.", "zero_point_term_to_add_eV": {"r²SCAN+rVV10": -0.18}}, {"quantity": "largest rise", "definition": "Each method's own largest rise from one state to a later one, between the reactants and the products, among the states that it calculated. In r²SCAN+rVV10 it's from the path's start to the products apart.", "eV": {"r²SCAN+rVV10": 2.95, "HSE06-D3(BJ)": 3.05, "rev-vdW-DF2": 2.72, "RPBE": 2.13, "ωB97M-V": 3.2}, "agreement": "The slab's 4 methods with dispersion span 0.48 eV, or 16% of r²SCAN+rVV10's value.", "zero_point_term_to_add_eV": {"r²SCAN+rVV10": -0.04}}, {"quantity": "reaction energy", "definition": "The energy of the products apart less that of the surface before the step. It's negative where the step releases energy. The surface after is the lowest of 2 relaxed forms.", "eV": {"r²SCAN+rVV10": 2.87, "HSE06-D3(BJ)": 2.95, "rev-vdW-DF2": 2.64, "RPBE": 2.04, "ωB97M-V": 3.12}, "agreement": "The slab's 4 methods with dispersion agree on the sign, and span 0.48 eV, or 17% of r²SCAN+rVV10's value. RPBE, without dispersion, has the same sign as r²SCAN+rVV10.", "zero_point_term_to_add_eV": {"r²SCAN+rVV10": -0.03}}, {"quantity": "reaction energy before anything leaves", "definition": "The energy of the path's end less that of the surface before the step.", "eV": {"r²SCAN+rVV10": 1.11, "HSE06-D3(BJ)": 1.1, "rev-vdW-DF2": 0.89, "RPBE": 0.82, "ωB97M-V": 1.17}, "agreement": "The slab's 4 methods with dispersion agree on the sign, and span 0.28 eV, or 25% of r²SCAN+rVV10's value. RPBE, without dispersion, has the same sign as r²SCAN+rVV10.", "zero_point_term_to_add_eV": {"r²SCAN+rVV10": 0.1}}, {"quantity": "desorption energy of what leaves", "definition": "The energy of the products apart less that of the path's end. It includes the surface's relaxation afterwards, and no barrier to it was searched for.", "eV": {"r²SCAN+rVV10": 1.76, "HSE06-D3(BJ)": 1.85, "rev-vdW-DF2": 1.75, "RPBE": 1.22, "ωB97M-V": 1.95}, "agreement": "The slab's 4 methods with dispersion agree on the sign, and span 0.20 eV, or 11% of r²SCAN+rVV10's value. RPBE, without dispersion, has the same sign as r²SCAN+rVV10.", "zero_point_term_to_add_eV": {"r²SCAN+rVV10": -0.13}}], "rate_constants": {"about": "log₁₀ of rates in s⁻¹ over one saddle at one site, by harmonic transition-state theory. Each takes its method's energies, and r²SCAN+rVV10's quantum vibrations of the atoms that the zero-point terms cover, with those under 50 cm⁻¹ raised to that. The spread is that of the methods with dispersion. It isn't the whole error, since tunnelling, other paths, anharmonic motion and the other atoms' entropy are left out. None is given where a barrier is too low for the theory, or from a molecule that the method binds by under 3kT. They haven't been checked against measurements, and aren't rates of growth or etching.", "tables": [{"of": "From the path's start over the saddle. The products lie above this saddle, so the whole step can be far slower.", "rates": [{"celsius": 700, "log10_per_second": {"r²SCAN+rVV10": 5.4, "HSE06-D3(BJ)": 5.0, "rev-vdW-DF2": 6.4, "RPBE": 6.6, "ωB97M-V": 4.0}, "spread_in_decades": 2.4}, {"celsius": 900, "log10_per_second": {"r²SCAN+rVV10": 6.9, "HSE06-D3(BJ)": 6.5, "rev-vdW-DF2": 7.7, "RPBE": 7.8, "ωB97M-V": 5.7}, "spread_in_decades": 2.0}, {"celsius": 1100, "log10_per_second": {"r²SCAN+rVV10": 7.9, "HSE06-D3(BJ)": 7.6, "rev-vdW-DF2": 8.6, "RPBE": 8.7, "ωB97M-V": 6.9}, "spread_in_decades": 1.7}]}, {"of": "Backwards from the path's end over the saddle. The molecule can desorb instead, so this doesn't rank gases by how readily they react.", "rates": [{"celsius": 700, "log10_per_second": {"r²SCAN+rVV10": 10.9, "HSE06-D3(BJ)": 10.5, "rev-vdW-DF2": 10.7, "RPBE": 10.5, "ωB97M-V": 9.7}, "spread_in_decades": 1.2}, {"celsius": 900, "log10_per_second": {"r²SCAN+rVV10": 11.2, "HSE06-D3(BJ)": 10.9, "rev-vdW-DF2": 11.0, "RPBE": 10.9, "ωB97M-V": 10.3}, "spread_in_decades": 0.9}, {"celsius": 1100, "log10_per_second": {"r²SCAN+rVV10": 11.4, "HSE06-D3(BJ)": 11.2, "rev-vdW-DF2": 11.3, "RPBE": 11.2, "ωB97M-V": 10.6}, "spread_in_decades": 0.8}]}]}, "states": {"about": "All of these are r²SCAN+rVV10's, unless a key names another method. An atom's number is its place in the cell, and a bonded neighbour is any atom within about 1.3 times the sum of the covalent radii, which at a saddle can be a mere contact. Energies count from the surface before the step, with any arriving gas far away. An imaginary wavenumber is from DFT's curvature along a direction that the optimiser's model gave, so its size is a lower limit. Stiff vibrations are the harmonic ones above 1300 cm⁻¹, of the atoms around the reacting bonds alone. Atoms' moments are Hirshfeld's. A slab's gap and edges are those of the whole thin slab at its k-points, surface states and underside included, so they aren't the material's own. Those points omit Γ, so they can overstate even the slab's gap, and serve only to compare states. Where a molecule has no bound empty level, its LUMO is a state of its box. The dipole is the whole cell's, and is positive where its positive end is on top.", "in_order": [{"state": "the surface before the step", "is": "a minimum", "energy_eV": 0.0, "lengths_Å": {"N126–H125": 4.06, "Ga3–H125": 1.55, "Ga6–N126": 2.07}, "stiff_vibrations_per_cm": [1542, 1963, 3427, 3524], "bonded_neighbours_Å": {"Ga3": "H125 1.55, N17 1.97, N13 1.97, N15 1.98", "Ga6": "N20 1.92, N17 1.93, N16 2.00, N126 2.07", "H125": "Ga3 1.55", "N126": "H128 1.02, H127 1.02, Ga6 2.07, Ga10 2.09"}, "bader_charges_e": {"Ga3": 1.5, "Ga6": 1.66, "H125": -0.39, "N126": -1.3}, "gap_eV": {"r²SCAN+rVV10": 3.26, "HSE06-D3(BJ)": 4.15}, "band_edges_from_the_vacuum_eV": {"r²SCAN+rVV10": {"highest_filled": -6.73, "lowest_empty": -3.48}, "HSE06-D3(BJ)": {"highest_filled": -7.25, "lowest_empty": -3.1}}, "dipole_e_Å": 0.89}, {"state": "the path's start", "is": "a minimum", "energy_eV": -0.08, "lengths_Å": {"N126–H125": 2.81, "Ga3–H125": 1.55, "Ga6–N126": 2.06}, "stiff_vibrations_per_cm": [1536, 1950, 3400, 3522], "bonded_neighbours_Å": {"Ga3": "H125 1.55, N15 1.96, N13 1.97, N17 1.97", "Ga6": "N17 1.93, N16 1.93, N20 1.99, N126 2.06", "H125": "Ga3 1.55", "N126": "H128 1.02, H127 1.02, Ga6 2.06, Ga1 2.08"}, "bader_charges_e": {"Ga3": 1.51, "Ga6": 1.66, "H125": -0.4, "N126": -1.31}, "gap_eV": {"r²SCAN+rVV10": 3.26, "HSE06-D3(BJ)": 4.16}, "dipole_e_Å": 0.9, "other_bonds_since_the_reactants": "Ga1–N126 formed, and Ga10–N126 parted"}, {"state": "the saddle", "is": "a saddle", "energy_eV": 1.59, "lengths_Å": {"N126–H125": 1.42, "Ga3–H125": 1.82, "Ga6–N126": 1.93}, "angles_deg": {"Ga3–H125–N126": 140, "Ga6–N126–H125": 96}, "imaginary_wavenumber_per_cm": 1207, "stiff_vibrations_per_cm": [1552, 3459, 3560], "bonded_neighbours_Å": {"Ga3": "H125 1.82, N15 2.06, N13 2.07, N17 2.08", "Ga6": "N17 1.92, N126 1.93, N20 1.96, N16 1.96", "H125": "Ga3 1.82", "N126": "H128 1.01, H127 1.02, Ga6 1.93"}, "bader_charges_e": {"Ga3": 0.96, "Ga6": 1.69, "H125": 0.11, "N126": -1.21}, "gap_eV": {"r²SCAN+rVV10": 1.49, "HSE06-D3(BJ)": 2.12}, "dipole_e_Å": 0.88, "other_bonds_since_the_reactants": "Ga10–N126 parted"}, {"state": "the path's end", "is": "a minimum", "energy_eV": 1.11, "lengths_Å": {"N126–H125": 1.03, "Ga3–H125": 2.76, "Ga6–N126": 2.03}, "stiff_vibrations_per_cm": [1617, 1632, 3243, 3397, 3538], "bonded_neighbours_Å": {"Ga3": "N13 2.14, N15 2.15, N17 2.16", "Ga6": "N17 1.88, N20 1.93, N16 1.94, N126 2.03", "H125": "N126 1.03", "N126": "H128 1.02, H127 1.02, H125 1.03, Ga6 2.03"}, "bader_charges_e": {"Ga3": 0.64, "Ga6": 1.68, "H125": 0.43, "N126": -1.19}, "gap_eV": {"r²SCAN+rVV10": 1.26, "HSE06-D3(BJ)": 1.81}, "dipole_e_Å": 1.05, "other_bonds_since_the_reactants": "Ga10–N126 parted"}, {"state": "the surface after the step", "is": "a minimum", "bonded_neighbours_Å": {"Ga3": "N17 1.97, N13 1.99, N15 2.01", "Ga6": "N17 1.97, N16 2.01, N20 2.01"}, "bader_charges_e": {"Ga3": 1.12, "Ga6": 1.12}, "moments_muB": {"cell": 0.0, "Ga3": -0.51, "Ga6": 0.51}, "gap_eV": {"r²SCAN+rVV10": 1.36, "HSE06-D3(BJ)": 1.85}, "band_edges_from_the_vacuum_eV": {"r²SCAN+rVV10": {"highest_filled": -5.39, "lowest_empty": -4.03}, "HSE06-D3(BJ)": {"highest_filled": -5.56, "lowest_empty": -3.71}}, "dipole_e_Å": 0.62}, {"state": "the leaving gas", "is": "a molecule of NH₃", "lengths_Å": {"N126–H125": 1.01}, "stiff_vibrations_per_cm": [1669, 1670, 3474, 3592, 3593], "bonded_neighbours_Å": {"H125": "N126 1.01", "N126": "H127 1.01, H128 1.01, H125 1.01"}, "bader_charges_e": {"H125": 0.35, "N126": -1.05}, "homo_lumo_gap_eV": {"r²SCAN+rVV10": 6.23, "HSE06-D3(BJ)": 6.76}}]}, "structures": {"about": "Positions in Å of the reacting groups and the atoms that hold them, with the vacuum along +z. The slab is periodic in its plane, so two bonded atoms may be printed a cell apart. The minima and saddles are r²SCAN+rVV10's.", "the path's start": "Ga1 3.66 0.16 16.36; Ga3 0.87 1.59 16.49; Ga6 3.65 2.99 16.36; N13 1.82 0.02 15.77; N15 -0.94 1.57 15.73; N16 4.72 1.59 15.58; N17 1.82 3.16 15.77; N20 4.56 4.69 15.86; H125 0.73 1.62 18.04; N126 3.54 1.58 17.87; H127 4.43 1.58 18.38; H128 2.78 1.58 18.55", "the saddle": "Ga1 3.66 -0.01 16.03; Ga3 0.96 1.61 16.73; Ga6 3.62 3.16 16.39; N13 1.81 -0.01 15.76; N15 -0.89 1.56 15.81; N16 4.63 1.60 15.76; N17 1.83 3.21 15.72; N20 4.60 4.74 15.79; H125 2.09 2.08 18.07; N126 3.28 2.83 18.27; H127 4.01 2.34 18.78; H128 2.97 3.62 18.82", "the path's end": "Ga1 3.64 -0.01 16.05; Ga3 0.95 1.59 16.88; Ga6 3.64 3.18 16.31; N13 1.81 -0.03 15.76; N15 -0.90 1.56 15.79; N16 4.63 1.60 15.76; N17 1.84 3.21 15.76; N20 4.61 4.76 15.77; H125 2.88 2.55 18.61; N126 3.71 3.09 18.34; H127 4.56 2.60 18.63; H128 3.68 3.99 18.82"}, "notes_on_the_results": {"doubts": ["As relaxed, the surface differs from the surface as it was built and described: it has gained 1 Ga–N bond.", "As the surface before the step was relaxed, Ga10–N126 formed, so it may differ from its description."]}, "run_times": ["relaxations with the learned potential PET-MAD and D3(BJ) (128 atoms): 202 s on 8 vCPUs (AMD EPYC).", "search for the step's paths with the learned potential PET-MAD and D3(BJ) (128 atoms): 1,864 s on 16 vCPUs (AMD EPYC).", "r²SCAN+rVV10 relaxation in our DFT code, with the learned potential PET-MAD choosing the steps, 4 runs (124 to 128 atoms): 189 to 436 s each on 16 vCPUs (AMD EPYC).", "r²SCAN+rVV10 single point in our DFT code, with a search for lower electronic states, 8 runs (124 to 128 atoms): 213 to 833 s each on 16 vCPUs (AMD EPYC, Intel Xeon).", "r²SCAN+rVV10 search for saddles and their ends in our DFT code, with the learned potential PET-MAD choosing the steps (128 atoms): 2,276 s on 16 vCPUs (AMD EPYC).", "r²SCAN+rVV10 relaxation of a molecule in our DFT code, with the learned potential PET-MAD choosing the steps (4 atoms): 46 s on 8 vCPUs (Intel Xeon).", "r²SCAN+rVV10 single point of a molecule in our DFT code, with a search for lower electronic states (4 atoms): 19 s on 8 vCPUs (AMD EPYC).", "rev-vdW-DF2 single point of a molecule in our DFT code, with a search for lower electronic states (4 atoms): 22 s on 8 vCPUs (Intel Xeon).", "RPBE single point of a molecule in our DFT code, with a search for lower electronic states (4 atoms): 10 s on 8 vCPUs (AMD EPYC).", "HSE06-D3(BJ) single point of a molecule in our DFT code, with a search for lower electronic states (4 atoms): 23 s on 8 vCPUs (Intel Xeon).", "ωB97M-V single point of a molecule in our DFT code, with a search for lower electronic states (4 atoms): 51 s on 8 vCPUs (AMD EPYC).", "rev-vdW-DF2 single point in our DFT code, with a search for lower electronic states (128 atoms): 110 s on 16 vCPUs (AMD EPYC).", "RPBE single point in our DFT code, with a search for lower electronic states (128 atoms): 91 s on 16 vCPUs (AMD EPYC).", "HSE06-D3(BJ) single point in our DFT code, with a search for lower electronic states (128 atoms): 23 s on one H200.", "ωB97M-V single point in our DFT code, with a search for lower electronic states (128 atoms): 59 s on one H200.", "rev-vdW-DF2 single points on 4 structures in our DFT code, with a search for lower electronic states (128 atoms): 677 s on 16 vCPUs (AMD EPYC).", "RPBE single points on 4 structures in our DFT code, with a search for lower electronic states (128 atoms): 1,093 s on 16 vCPUs (Intel Xeon).", "HSE06-D3(BJ) single points on 4 structures in our DFT code, with a search for lower electronic states (128 atoms): 86 s on one H200.", "ωB97M-V single points on 4 structures in our DFT code, with a search for lower electronic states (128 atoms): 266 s on one H200.", "r²SCAN+rVV10 force constants by finite differences in our DFT code, 5 runs (124 to 128 atoms): 754 to 2,612 s each on 16 vCPUs (AMD EPYC).", "r²SCAN+rVV10 force constants by finite differences in our DFT code (4 atoms): 94 s on 8 vCPUs (Intel Xeon)."]}